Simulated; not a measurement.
{"step": "Al(CH3)2Cl2* → Al(CH3)2Cl* + Cl*", "face": "NiAl(100)", "about": "Part of a network of reactions for the thermal atomic layer deposition of NiAl on itself. The slab was cut from the crystal at rev-vdW-DF2's lattice (a = 2.881 Å), and is 8.6 Å thick, with its lowest 57% of atoms held and Al outermost. In rev-vdW-DF2 its surface energy is 26% above that of the lowest face that was tried, (110), at chemical potentials midway between those of the film's equilibria with its two neighbouring solids. In rev-vdW-DF2's tests of this slab with Cl, CO and an adatom, a finer k-mesh than the energies' moved an energy of adsorption by up to 0.02 eV (1.4%), a wider cell (where the site was the same) by 0.007 eV (0.4%), and more held layers by 0.03 eV (1.9%), where the percentages are of those energies' mean size.", "method": "Plane-wave PAW DFT in our DFT code. rev-vdW-DF2 made the structures and vibrations, from starts that learned potentials proposed, and r²SCAN+rVV10, optB88-vdW and RPBE are single points on those structures. optB88-vdW is close kin to rev-vdW-DF2, so their agreement shows little, and RPBE has no dispersion, so it binds large fragments too weakly. A star marks what is adsorbed. Each fragment is alone in its cell on a clean face, where a film that grows is crowded and rough. Energies are electronic, with no zero-point energy unless they say so. The slab is Al48Ni36, with its lowest 48 atoms held, in a cell of 1.00 nm² by 27.5 Å, with a dipole correction. Its k-mesh is 2×2 shifted for structures and 3×3 shifted for energies, which are extrapolated from a Gaussian smearing of 0.2 eV. Each energy had a search for lower electronic states. rev-vdW-DF2's also tested for a magnet, and the other methods have spin only where it found one. Wavenumbers are with the slab held still, so by the reduced mass the stretch of a bond to one of its atoms is too low, by up to about half where that atom is much the lighter. Reactants and products are each at their lowest found, and apart, from runs that aren't among those timed here. For a metal complex that any cycle doses, a whole silane, H2, O2, O3 and N2O, that is only among the forms in which it lands from the gas. Atoms count as bonded within 1.22 times the sum of their covalent radii plus 0.1 Å, and hollows of different stacking aren't told apart.", "search": "The learned potential PET-MAD began 18 scans and 40 guesses with the bonds half made, and refined the lowest, which it also tried at 24 other places. Another learned potential climbed from 32 copies of the lowest tops. DFT tried 3 of the lowest paths, and a lower one may exist. Moves between sites and conformers are taken to be faster than the step. One calculator jumped between all these structures, which is the likely cause of any warning on its trajectory's energy.", "known_errors": ["Against 15 barriers of small molecules on Ru, Rh, Ir and NiAl, derived from measurements (three are those of functionals that match molecular beams, one of them RPBE), the mean absolute error was 0.41 eV (46% of the mean size) in rev-vdW-DF2, 0.50 (55%) in r²SCAN+rVV10, 0.35 (39%) in optB88-vdW and 0.16 (18%) in RPBE. On average rev-vdW-DF2 put the 7 from the gas 0.56 eV (77%) too low, the 5 splittings on the surface 0.29 eV (31%) too low and the 3 recombinations 0.28 eV (22%) too high. In rev-vdW-DF2, 29 differences between them of over 0.2 eV (0.87 on average) were 58% off, and 86% had the right sign. So rev-vdW-DF2 missed our pass mark (0.2 eV and 25%, with differences under 50% off and 85% right in sign). RPBE met it. Trends between faces are barely tested. No measured case had a halogen, a precursor or a large ligand, or was on Mo or a silicide.", "In all 26 whole reactions that were checked against tabulated enthalpies (of metal halides, carbonyls and RuO₄), all four methods put the way from the gaseous precursor to the film too far uphill, by a mean 1.6 to 1.9 eV a molecule (47% to 57% of the mean size). Their spread doesn't show this error, and how it's shared among the steps is unknown.", "A random 162 steps were searched again on PET-MAD alone, about three times as hard and from another seed. In rev-vdW-DF2 its top was over 0.1 eV lower (about 14% of a typical barrier) in 24, and that much higher in 11. Only 10 of the lower ones were converged saddles that lead to the products, and those were at most 0.5 eV lower.", "As a test of the program alone, VASP made r²SCAN+rVV10 single points on the same structures for 1099 steps of smaller fragments without spin. Its barriers differed from our DFT code's by a mean 0.004 eV (0.6% of their mean size), and by at most 0.03."], "outcome": "On the lowest proposed path DFT found no saddle, and its start relaxed straight to the products. The top is no stationary point: DFT relaxed it with its reacting coordinates held where PET-MAD's path was highest, and with springs on any other bond within the adsorbate that was about to part. Its distances from the slab were held too, as a first relaxation slid away from that point or was otherwise unsound.", "reaction_energy_eV": {"rev-vdW-DF2": -0.52, "r²SCAN+rVV10": -0.56, "optB88-vdW": -0.45, "RPBE": -0.31, "range": "0.25 eV, 54% of their mean size (0.11 eV without RPBE)", "signs": "agree"}, "in_rev-vdW-DF2": {"apart": {"Al(CH3)2Cl2*": "Cl to 1 Al (×2)", "Al(CH3)2Cl*": "Al to 2 Al; C to 1 Al; Cl to 1 Al", "Cl*": "Cl to 2 Al"}, "along_the_path": {"top": {"eV_against_the_top_on_the_structures_mesh": 0.0, "parting_Al1–Cl10_Å": 2.71, "bonded": "Al to 2 Al; C to 1 Al; Cl to 2 Al (×2)"}, "after": {"eV_against_the_top_on_the_structures_mesh": -0.59, "parting_Al1–Cl10_Å": 3.69, "bonded": "Al to 2 Al; C to 1 Al; Cl to 1 Al (×2)"}}, "at_the_top": {"bonds_to_the_slab_Å": {"Al1–Al(s)": [2.51, 2.84], "C2–Al(s)": [2.16], "Cl10–Al(s)": [2.44, 2.56], "Cl11–Al(s)": [2.41, 2.65]}, "own_bonds_Å": {"Al1–C2": 2.2, "Al1–C6": 1.96, "Al1–Cl10": 2.71, "Al1–Cl11": 2.76}, "bader_charge_e": -2.18, "bader_charges_e": {"Al1": 1.14, "C2": -0.91, "C6": -0.71, "Cl10": -0.89, "Cl11": -0.88}, "work_function_eV": {"clean": 4.22, "with_it": 4.05}, "largest_move_of_a_slab_atom_Å": 0.15, "wavenumbers_cm-1": "67i 35 50 63 76 95 115 137 149 169 189 202 218 247 301 394 548 636 643 662 664 1182 1224 1367 1391 1399 1406 2872 2915 2930 3006 3011 3015", "structure_Å": "Al1 0.00 0.00 2.26; C2 -1.27 -1.79 2.18; H3 -2.31 -2.06 1.94; H4 -1.43 -1.29 3.16; H5 -0.72 -2.72 2.40; C6 0.36 0.41 4.14; H7 0.55 -0.51 4.73; H8 -0.48 0.94 4.61; H9 1.25 1.05 4.23; Cl10 2.05 -1.75 2.04; Cl11 -2.42 1.31 2.06; Al(s) 0.53 0.87 -0.04; Al(s) -1.04 -1.46 0.06; Al(s) 1.36 -3.11 -0.03; Al(s) 2.88 -0.75 -0.03; Al(s) -3.48 0.10 -0.05; Al(s) -1.88 2.42 -0.01"}}, "notes": ["Another path has a saddle in rev-vdW-DF2, at +0.25 eV from this top.", "Past the top further bonds part, to give Al(CH3)Cl* + CH3* + Cl*, so the path doesn't end at the equation's products, and any backward rate follows only from detailed balance.", "In rev-vdW-DF2, r²SCAN+rVV10, optB88-vdW the top lies below the reactants or the products, so the barrier is at least the rise to the higher of those."], "run_times": ["a search for a fragment's poses with the learned potential PET-MAD (95 atoms): 728 s on 16 vCPUs (AMD EPYC).", "a search for a step's saddles with the learned potential PET-MAD (95 atoms): 921 s on 16 vCPUs (Intel Xeon).", "rev-vdW-DF2 search for a saddle and its ends in our DFT code, with the learned potential PET-MAD choosing the steps, 4 runs (95 atoms): 240 to 1,121 s each on 16 vCPUs (Intel Xeon).", "rev-vdW-DF2 relaxation of a slab in our DFT code (84 atoms): 53 s on 16 vCPUs (Intel Xeon).", "rev-vdW-DF2 single point on a slab in our DFT code, with a search for lower electronic states, 3 runs (84 to 95 atoms): 37 to 541 s each on 16 vCPUs (AMD EPYC, Intel Xeon).", "r²SCAN+rVV10 single point on a slab in our DFT code, with a search for lower electronic states, 2 runs (84 to 95 atoms): 130 to 165 s each on 16 vCPUs (AMD EPYC).", "optB88-vdW single point on a slab in our DFT code, with a search for lower electronic states, 2 runs (84 to 95 atoms): 73 to 108 s each on 16 vCPUs (Intel Xeon).", "RPBE single point on a slab in our DFT code, with a search for lower electronic states, 2 runs (84 to 95 atoms): 44 to 57 s each on 16 vCPUs (Intel Xeon).", "searches for saddles and their ends with a learned potential, and not DFT (95 atoms): 10 s on one shared H100.", "rev-vdW-DF2 relaxation of a held top in our DFT code, with the learned potential PET-MAD choosing the steps (95 atoms): 115 s on 16 vCPUs (AMD EPYC).", "rev-vdW-DF2 force constants of an adsorbate by finite differences in our DFT code, 2 runs (95 atoms): 1,009 to 1,150 s each on 16 vCPUs (Intel Xeon)."]}